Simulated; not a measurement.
{"formula": "RbHg3Cl7", "space_group": "C2/m", "property": "band gap", "method": {"name": "HSE06, without phonons or spin–orbit coupling, but for the values that name the coupling", "program": "dft", "known_error": "In our tests on 150 semiconductors to which it gave 1 to 4 eV, HSE06 missed the measured gap by 0.3 eV on average, and was up to about 1 eV too narrow in ionic ones."}, "notes": ["The change that spin–orbit coupling makes to the gap is from HSE06 made self-consistent with it.", "Coordinates of k are in the reciprocal axes of the conventional cell."], "values": {"band_gap_eV": 3.47, "gap_type": "indirect", "valence_top_at": "zone-boundary point k = (0.5, 0.5, 0)", "conduction_bottom_at": "Γ", "least_direct_gap_eV": 3.57, "least_direct_gap_at": "Γ", "band_gap_with_spin_orbit_eV": 3.45, "least_direct_gap_with_spin_orbit_eV": 3.56}, "structure": {"cell": {"a": 8.682, "b": 10.779, "c": 6.401, "beta": 96.56}, "sites": [["Rb", "2a", 0, 0, 0], ["Hg", "2b", 0, 0.5, 0], ["Hg", "4h", 0, 0.2619, 0.5], ["Cl", "2c", 0, 0, 0.5], ["Cl", "4i", 0.3475, 0, 0.2788], ["Cl", "8j", 0.1612, 0.282, 0.2255]], "relaxed_in": "r²SCAN+rVV10", "starting_structure": "a calculated one from the Alexandria database"}, "ground_state": {"method": "r²SCAN+rVV10", "program": "dft", "energy_above_hull_meV_per_atom": 23, "band_gap_eV": 2.61, "band_gap_with_spin_orbit_eV": 2.6, "magnetic_order": "none"}, "run_times": {"this_property": ["HSE06 single point with band energies, 2 runs (11 atoms): 11 s (36 k-points, bands at 5 k-points) and 11 s (18 k-points, bands at 2 k-points) on 16 vCPUs (AMD EPYC).", "HSE06+SOC single point with band energies (11 atoms, 18 k-points, bands at 2 k-points): 61 s on 16 vCPUs (AMD EPYC).", "Together these used 22 vCPU-minutes."]}}